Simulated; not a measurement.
{"formula": "Ni4Al3Ge", "space_group": "R3", "property": "surface energy and work function", "of": {"face": "(1 0 -1 1)", "terminations": ["NiAl, with NiAl at 0.91 Å and NiAl at 2.29 Å beneath it as cut", "NiGe, with NiAl at 0.91 Å beneath it as cut"]}, "method": {"name": "r²SCAN on a slab", "program": "dft", "known_error": "In our r²SCAN tests, work functions were 0.2 eV too low on average and up to 0.7 (37 faces of 16 crystals), and five elements' mean surface energies within 21% of measurement; compounds' are untested."}, "notes": ["The slab has no spin, so any moment that Ni would take up at the face is left out.", "The surface stress is rough: in our test on one face of a metal, it went from 0.8 to 1.9 N/m with the mesh and the thickness.", "The slab's two sides differ, so its energy and stress are their means, and any pair of numbers is in the order of the terminations.", "The slab is bare and stoichiometric. A learned potential (PET-OMat) chose its cut and starting positions, from which r²SCAN relaxed it, with its middle held. A reconstruction may have been missed, and no other thickness was tried."], "values": {"mean_surface_energy_J_per_m2": 1.71, "work_function_eV": [4.36, 4.59], "mean_tensile_surface_stress_averaged_over_directions_N_per_m": 2.2, "outer_atoms_move_out_from_slab_middle_A": [{"Ni": -0.2, "Al": -0.02}, {"Ge": 0.01, "Ni": -0.2}]}, "structure": {"cell": {"a": 6.516, "c": 7.869}, "sites": [["Ni", "3a", 0, 0, 0], ["Ni", "9b", 0.0299, 0.2629, 0.4772], ["Al", "9b", 0.1086, 0.7078, 0.9073], ["Ge", "3a", 0, 0, 0.7018]], "relaxed_in": "r²SCAN", "starting_structure": "a calculated one, made by putting other elements into a structure from the Materials Project or the Crystallography Open Database and relaxing it with the learned potential PET-OMat", "slab": {"atoms": 24, "thickness_A": 13.8, "surface_cell": {"a": 4.59, "b": 4.59, "gamma": 90.5}}}, "ground_state": {"method": "r²SCAN", "program": "dft", "energy_above_hull_meV_per_atom": 29, "magnetic_order": "none"}, "notes_on_the_results": {"notes": ["The cut breaks 19.0 Ni–Al (2.41 to 2.52 Å), 19.0 Ni–Ni (2.80 to 2.86 Å), 14.3 Al–Ge (2.84 to 2.87 Å), 9.5 Ni–Ge (2.35 to 2.52 Å) and 4.8 Al–Al (2.83 Å) bonds per nm², for the two new faces together."]}, "run_times": {"this_property": ["The learned potential PET-OMat, first guess at the structure, which DFT may not use (8 atoms): 9 s on 4 vCPUs (AMD EPYC).", "The learned potential PET-OMat, screening and relaxations of candidate slabs, 3 runs (at most 112 atoms): from 55 s (1 face) to 2.3 min (13 faces) on 16 vCPUs (Intel Xeon), summing to 4.3 min.", "r²SCAN relaxation in a fixed cell, 4 runs (cell with vacuum): from 50 s (24 atoms, 64 k-points, 4 steps) to 3.4 min (64 atoms, 24 k-points, 6 steps) on 16 vCPUs (Intel Xeon), summing to 7.6 min.", "r²SCAN single point, 8 runs: from 20 s (8 atoms, 2,160 k-points) to 5.6 min (64 atoms, 60 k-points, cell with vacuum) on 16 vCPUs, summing to 16 min.", "Together these used 7.5 vCPU-hours.", "These runs were for 4 cuts of its faces together."]}}